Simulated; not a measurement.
{"formula": "CrV2Te4", "space_group": "C2/m", "property": "magnetic ground state among collinear orders", "method": {"name": "r²SCAN", "program": "dft", "known_error": "On metals of V to Ni other than oxides and halides in our tests, it told rightly whether a magnet has a net moment or is an antiferromagnet in 82 of 96, made strong magnets' net moments 14% too large on average, and gave moments to 13 of 22 that have no magnetic order. Its competing phases and elements may have used any of our builds. Put on one zero, their energies agreed within 0.13 meV per atom in nine of ten, but about one magnetic run in fifty ended in another state."}, "notes": ["The moments are spins alone, and a site's is that within a sphere whose radius is about 0.4 of its atom's shortest bond.", "A label such as Te1 counts that element's sites, in the structure's order.", "The values with spin–orbit coupling rest on a further run, with no atom moved and the spins started along c. All the others leave it out.", "The polarisation is averaged over about 0.1 eV.", "Moments that are too large can reverse the polarisation's sign, as they do in iron.", "r²SCAN can give a metal moments that are too large, or that the real one lacks, and can choose the wrong order."], "caution": "Some of these results are doubtful; see the notes after them.", "values": {"magnetic_order": "ferromagnetic", "kind_of_order_is_decided_in_this_method": true, "net_moment_μB_per_formula_unit": 8.0, "magnetisation_T": 0.54, "site_moments_μB": {"Cr": 3.52, "V": 2.23, "Te1": -0.17, "Te2": -0.18}, "spin_polarisation_at_fermi_level_percent": 99, "with_spin_orbit": {"sizes_of_spin_moments_μB": {"Cr": 3.52, "V": 2.24, "Te": 0.17}, "net_spin_moment_μB_per_formula_unit": 8.06}, "without_it_on_the_same_k_points": {"sizes_of_spin_moments_μB": {"Cr": 3.52, "V": 2.23, "Te": 0.17}, "net_spin_moment_μB_per_formula_unit": 8.01}, "list_of_orders": [{"order": "parallel spins", "energy_meV_per_magnetic_atom": 0}, {"order": "spins opposed in none of the Cr–V pairs at 3.34 Å, none of the V–V pairs at 3.46 Å, all at 4.45 Å, none of the Cr–V pairs at 5.18 Å and all of the V–V pairs at 6.16 Å", "energy_meV_per_magnetic_atom": 47}, {"order": "spins opposed in none of the Cr–V pairs at 3.34 Å, 1/4 of the V–V pairs at 3.46 Å, 1/4 at 4.45 Å, half of the Cr–V pairs at 5.18 Å and none of the V–V pairs at 6.16 Å", "energy_meV_per_magnetic_atom": 48}, {"order": "spins opposed in all of the Cr–V pairs at 3.34 Å, half of the V–V pairs at 3.46 Å, half at 4.45 Å, none of the Cr–V pairs at 5.18 Å and none of the V–V pairs at 6.16 Å", "energy_meV_per_magnetic_atom": 49}, {"order": "Cr opposed to V (spins opposed in all of the Cr–V pairs at 3.34 Å, none of the V–V pairs at 3.46 Å, none at 4.45 Å, all of the Cr–V pairs at 5.18 Å and none of the V–V pairs at 6.16 Å)", "energy_meV_per_magnetic_atom": 91}]}, "structure": {"cell": {"a": 14.237, "b": 3.964, "c": 6.804, "beta": 116.13}, "sites": [["Cr", "2a", 0, 0, 0], ["V", "4i", 0.2592, 0, 0.3004], ["Te", "4i", 0.1125, 0, 0.4522], ["Te", "4i", 0.3618, 0, 0.0187]], "relaxed_in": "r²SCAN", "starting_structure": "a calculated one from the Materials Project"}, "ground_state": {"method": "r²SCAN", "program": "dft", "energy_above_hull_meV_per_atom": 18}, "notes_on_the_results": {"notes": ["By their coarse meshes of k-points, the list's energies can be several meV off.", "Another structure of this formula, one from the Materials Project in space group Cm, lies 16 meV per atom below the crystal.", "This is the lowest state found from 13 collinear starts. The list's distances and energies, per Cr or V atom, are from rougher runs with fewer k-points, on the structure relaxed from parallel spins. With the two compared states relaxed and with the full k-points, the best other state (spins opposed in all of the Cr–V pairs at 3.34 Å, all of V–V at 3.46 Å, all at 4.45 Å, all of Cr–V at 5.18 Å and none of V–V at 6.16 Å) lies 9.9 meV per Cr or V atom higher. The list leaves out further states, from +51 up.", "The best other state, which lay at +53 meV per Cr or V atom in the rougher runs, has relaxed into a structure that differs from the ground state's by a strain of up to 3.4% and shifts of up to 0.10 Å. A start with parallel spins that is relaxed from there reaches no clearly lower form.", "The minority spin has a gap of 0.73 eV, with the Fermi level within 0.05 eV of its lower edge."]}}